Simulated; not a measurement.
{"formula": "Sr3Si2As4", "space_group": "C2/c", "property": "Seebeck coefficient against doping and temperature", "of": {"carriers": "holes"}, "method": {"name": "Boltzmann equation at a constant relaxation time, on r²SCAN's bands with spin–orbit coupling and without rVV10", "program": "The DFT code and BoltzTraP2 26.3.1", "known_error": "In our only tests with gaps over 1 eV in r²SCAN, on three oxides and TiCoSb, whose gaps reach 2.2 eV, it fell short of all 14 measured coefficients, typically by a third. Our checks add no k-points between the lines that a note describes, so a value can occasionally be off by several times what they show, above all where many bands cross near an edge, as in a supercell."}, "notes": ["Each mass is that of one parabolic band with as many holes and the same conductivity or Seebeck coefficient.", "The values without an axis are for grains of all orientations side by side. In so low a symmetry the axes are the conductivity's principal ones, which are found anew at each doping and temperature.", "While one sign of carrier conducts, the coefficient depends on how the relaxation time changes with energy, and not on its length. The second set of values has scattering in proportion to the density of states, which in doped crystals missed measurements by more, nearly always falling short, and sometimes had the wrong sign.", "The highest power factor is sought among the dopings of 10¹⁷ to 10²¹ per cm³ that give the coefficient the carriers' own sign, and leave the Fermi level within 0.5 eV of the gap.", "Doping only moves the Fermi level in the static crystal's bands, which is crude at 10²¹ per cm³. Phonon drag and polarons are left out, and whether the crystal can be so doped or so heated isn't calculated.", "The remaining notes are on the crystal's structure and ground state.", "The gap in r²SCAN+rVV10 is typically 20 to 30% too narrow, by our tests."], "caution": "Some of these results are doubtful; see the notes after them.", "structure": {"cell": {"a": 9.197, "b": 16.824, "c": 7.373, "beta": 122.49}, "sites": [["Sr", "4e", 0, 0.0582, 0.25], ["Sr", "4e", 0, 0.5655, 0.25], ["Sr", "4e", 0, 0.8136, 0.25], ["Si", "8f", 0.1514, 0.3209, 0.3441], ["As", "8f", 0.245, 0.4334, 0.2523], ["As", "8f", 0.2467, 0.1968, 0.2816]], "relaxed_in": "r²SCAN+rVV10", "starting_structure": "a measured one from the Crystallography Open Database"}, "values": {"net_doping_per_cm3": [1e+18, 1e+19, 1e+20, 1e+21], "seebeck_coefficient_microvolt_per_K": {"300 K": [501, 313, 175, 66], "600 K": [661, 464, 275, 108], "900 K": [671, 523, 327, 143]}, "seebeck_coefficient_with_scattering_by_density_of_states_microvolt_per_K": {"300 K": [389, 197, 35, 23], "600 K": [529, 332, 146, 27], "900 K": [502, 410, 218, 58]}, "seebeck_coefficient_by_axis_microvolt_per_K": {"best conducting": {"300 K": [491, 302, 162, 54], "600 K": [644, 446, 258, 91], "900 K": [686, 505, 309, 124]}, "second": {"300 K": [539, 351, 210, 83], "600 K": [693, 496, 305, 128], "900 K": [686, 546, 350, 160]}, "third": {"300 K": [510, 324, 200, 84], "600 K": [692, 495, 307, 138], "900 K": [600, 555, 360, 174]}}, "conductivity_over_relaxation_time_1e18_per_ohm_m_s": {"300 K": [0.042, 0.41, 3.1, 19], "600 K": [0.023, 0.23, 2.1, 15], "900 K": [0.016, 0.16, 1.5, 12]}, "conductivity_over_relaxation_time_by_axis_1e18_per_ohm_m_s": {"best conducting": {"300 K": [0.093, 0.88, 6.6, 33], "600 K": [0.045, 0.44, 4.0, 26], "900 K": [0.029, 0.28, 2.7, 20]}, "second": {"300 K": [0.02, 0.19, 1.7, 14], "600 K": [0.015, 0.14, 1.4, 12], "900 K": [0.012, 0.11, 1.1, 9.7]}, "third": {"300 K": [0.015, 0.14, 1.1, 8.6], "600 K": [0.0095, 0.094, 0.9, 7.7], "900 K": [0.0084, 0.076, 0.75, 6.6]}}, "undoped_seebeck_coefficient_microvolt_per_K": {"600 K": -499, "900 K": -430}, "undoped_seebeck_coefficient_with_scattering_by_density_of_states_microvolt_per_K": {"600 K": -756, "900 K": -576}, "undoped_seebeck_coefficient_by_axis_microvolt_per_K": {"best conducting": {"600 K": -951, "900 K": -668}, "second": {"600 K": -383, "900 K": -388}, "third": {"600 K": 360, "900 K": 62}}, "undoped_conductivity_over_relaxation_time_1e18_per_ohm_m_s": {"600 K": 6.8e-05, "900 K": 0.0065}, "undoped_conductivity_over_relaxation_time_by_axis_1e18_per_ohm_m_s": {"best conducting": {"600 K": 9.2e-05, "900 K": 0.0086}, "second": {"600 K": 7.5e-05, "900 K": 0.0072}, "third": {"600 K": 3.8e-05, "900 K": 0.0036}}, "undoped_carriers_of_each_sign_per_cm3": {"600 K": 820000000000000.0, "900 K": 9.3e+16}, "fermi_level_below_the_valence_band_top_eV": {"300 K": [-0.08, -0.01, 0.06, 0.17], "600 K": [-0.25, -0.13, -0.01, 0.14], "900 K": [-0.46, -0.28, -0.1, 0.11]}, "conductivity_mass_in_electron_masses": {"300 K": [0.67, 0.69, 0.9, 1.5], "600 K": [1.2, 1.2, 1.3, 1.9], "900 K": [1.8, 1.8, 1.9, 2.3]}, "seebeck_mass_in_electron_masses": {"300 K": [1.1, 1.1, 1.7, 2.2], "600 K": [1.8, 1.8, 1.9, 2.0], "900 K": [1.9, 1.9, 2.0, 1.9]}, "highest_power_factor_over_relaxation_time_1e10_W_per_m_K2_s": {"300 K": 12, "600 K": 22, "900 K": 26}, "doping_at_that_power_factor_per_cm3": {"300 K": 4e+20, "600 K": 4e+20, "900 K": 6e+20}, "seebeck_coefficient_at_that_power_factor_microvolt_per_K": {"300 K": 121, "600 K": 168, "900 K": 184}, "gap_of_these_bands_eV": 1.18}, "ground_state": {"method": "r²SCAN+rVV10", "program": "dft", "energy_above_hull_meV_per_atom": 0, "magnetic_order": "none"}, "notes_on_the_results": {"notes": ["The undoped crystal's own electrons and holes change the coefficient by 10 μV/K or more up to 10¹⁸ per cm³ at 900 K, and the second set's often at heavier doping and lower temperature too. Those values hang on the gap, and on giving electrons and holes the same relaxation time. r²SCAN usually makes a gap too narrow. HSE06 gives these bands a gap of 1.47 eV.", "The bands have a gap of 1.18 eV, against a gap of 1.20 eV without spin–orbit coupling.", "Within 0.3 eV of their top, the valence bands have maxima at Γ (one valley), at a point near k = (0.5, 1, −0.22) (2 valleys, 0.09 eV lower), at a point near k = (0.52, 0.98, −0.23) (2 valleys, 0.19 eV lower) and at a point near k = (0.33, 0, 0) (2 valleys, 0.28 eV lower). Here k is in the reciprocal axes of the conventional cell. Valleys with a barrier of under 15 meV between them count as one. Where two bands cross, the interpolation can make the crossing look like a valley.", "The sums count the calculated bands' states within 1.2 eV of the band edges, with BoltzTraP2's limit on the Fermi function's argument (fd._FD_XMAX) set to 60. For the second set, our script finds the mean squared velocity at each energy in bins of 0.005 meV, on up to eight randomly shifted k-meshes.", "BoltzTraP2 interpolated the bands from 800 k-points that symmetry leaves distinct, and misses further points near the edges by about 1 meV. The crystal's lattice planes lie up to 8.4 Å apart, so each k-point near a band edge was put on a line of 12 across the zone, at right angles to those planes. As a check, the sums were repeated with lines of half as many, and with a Fourier series that is smoother from one line to the next, each time with other random shifts. That changes the given tables of Seebeck coefficients and conductivities by 2% or less, with a coefficient's size taken as at least 86 μV/K and at most 500.", "The undoped values hang on the gap, and the coefficient above all on the assumption that electrons and holes have the same relaxation time. At 600 and 900 K they hold only for a perfect crystal, since a real one's defects can outnumber so few carriers. At 300 K so few carriers cross the gap that they aren't given."]}, "run_times": {"this_property": ["r²SCAN single point (18 atoms, 3×3×3 k-mesh): 10 s on 4 vCPUs (AMD EPYC).", "r²SCAN single point (18 atoms, 90 k-points): 10 s on 16 vCPUs (AMD EPYC).", "r²SCAN single point with band energies (18 atoms, 3×3×3 k-mesh, bands at 66 k-points): 15 s on 16 vCPUs (AMD EPYC).", "r²SCAN single point with band energies (18 atoms, 3×3×3 k-mesh, bands at 5 k-points): 11 s on 4 vCPUs (AMD EPYC).", "r²SCAN+SOC single point with band energies (18 atoms, 3×3×3 k-mesh, bands at 32 k-points): 83 s on 4 vCPUs (Intel Xeon 6975P-C).", "r²SCAN+SOC single point with band energies, 5 runs (18 atoms, 3×3×3 k-mesh): from 2.3 min to 4.2 min (both of those: bands at 165 k-points) on 16 vCPUs, summing to 14 min.", "BoltzTraP2, band interpolation and Boltzmann transport, 3 runs (18 atoms, 15 bands): from 8 s to 12 s (both of those: 800 irreducible k-points) on 4 vCPUs (AMD EPYC), summing to 30 s.", "BoltzTraP2, band interpolation and search for valleys (18 atoms, 15 bands, 310 irreducible k-points): 3 s on 4 vCPUs (AMD EPYC).", "Together these used 4.1 vCPU-hours."]}}